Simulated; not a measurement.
{"property": "migration barrier, by several methods", "host": "SiC", "host_structure": "3C", "defect": "interstitial Ca", "charge": 2, "unpaired_electrons": 0, "definition": "The highest point of the lowest path that was found on which the guest can travel without end in at least one direction, counted from the defect's lowest form (a form is a relaxed local minimum), at a fixed charge and spin. As for diffusion in equilibrium, the path needn't pass through that form, though a guest that starts there has to get out of it first. The guest may take a host atom's site while that atom stays beside it (within 3.3 Å for the lowest form, unless the path has a lower one, and about 4.7 Å on the way, or 0.3 Å more in the larger cell). It leaves out the energy to form the defect, and any trapping at others. That path is r²SCAN's, for travel in all three dimensions. Only this charge was tried. It needn't be the stable one at a given Fermi level.", "in_every_method": "The structures are r²SCAN's, in fixed supercells on the host's r²SCAN lattice, and the other methods' values are at those. A method shares the doubts of those that it builds on. There is no zero-point, thermal or spin–orbit term, and the two functionals have no added dispersion term. The values are for supercells with no spin polarisation, and a state with opposite moments on two parts of the defect can be lower. A charged cell has a uniform background, and no correction, which would nearly cancel in a barrier.", "check_against_measurements": "Only the two functionals were set against measurements of anything like this defect. The search can miss a lower form or path, which no later method would mend, and a measured barrier can include trapping or be along a harder direction.", "methods": [{"method": "r²SCAN", "program": "dft", "how": "Plane-wave PAW DFT, on the host's r²SCAN lattice, with the supercell fixed and all atoms free. Forms were relaxed from many starts and joined by climbing-image elastic bands, in r²SCAN at 420 eV, in 128 sites with one mean-value k-point. The search then went on from its low forms and hops in 250 sites with one mean-value k-point. In all it took 170 relaxations and 134 bands in r²SCAN. r²SCAN's barrier is from single points on the deciding structures, at 520 eV with 2×2×2 k-points. Those runs were made earlier, and aren't among the times below.", "known_error": "It missed 10 loosely measured barriers of interstitials, most in nitrides, by 0.43 eV on average (at worst 1.15 too low).", "barrier_eV": 1.53}, {"method": "HSE06", "program": "dft", "how": "r²SCAN's value, plus the change from r²SCAN to HSE06 in self-consistent single points, in 128 sites at 520 eV with one mean-value k-point.", "known_error": "With its own structures it did about as well as r²SCAN on those.", "barrier_eV": 1.46}, {"method": "RPA+ on r²SCAN's orbitals", "program": "dft", "how": "r²SCAN's value, plus the change from r²SCAN to exact exchange with random-phase correlation and a local short-range correction, evaluated once on r²SCAN's orbitals. That is for the whole cell of 128 sites at 500 eV, without the cores' correlation, at the one k-point (½, ½, 0).", "known_error": "It wasn't checked on this sort of defect, and was no nearer than r²SCAN to other guests' measured barriers. Another k-point moved its change by up to 0.24 eV in a test with a small gap, and by 0.03 or less in four others.", "barrier_eV": 1.26, "each_run_with_its_scf": ["22.8 minutes on 32 vCPUs, with 24 GiB", "20.4 minutes on 32 vCPUs, with 24 GiB"]}, {"method": "RPA+ on HSE06's orbitals", "program": "dft", "how": "HSE06's value, plus the change from HSE06 to exact exchange with random-phase correlation and a local short-range correction, evaluated once on HSE06's orbitals. That is for the whole cell of 128 sites at 500 eV, without the cores' correlation, at the one k-point (½, ½, 0).", "known_error": "It wasn't checked on this sort of defect, and was no nearer than r²SCAN to other guests' measured barriers. Other k-points moved its change by up to 0.05 eV in five hops in Si and Ge.", "barrier_eV": 1.26, "each_run_with_its_scf": ["28.1 minutes on 32 vCPUs, with 38 GiB", "25.0 minutes on 32 vCPUs, with 38 GiB"]}, {"method": "CCSD(T) embedded in RPA+", "program": "dft", "how": "The value in RPA+ on HSE06's orbitals, plus the change when coupled cluster with singles, doubles and perturbative triples replaces it for 56 electrons on and around 1 Ca, 2 Si and 6 C, in the same cell and at the same k-point. It keeps about 8 to 11 virtual natural orbitals for each occupied one, with an MP2 correction for more. The rest of the crystal stays in RPA+.", "known_error": "It wasn't checked on this sort of defect, and was no nearer than r²SCAN to other guests' measured barriers. A larger region or more virtual orbitals moved it by up to 0.03 eV in five simple closed-shell hops.", "doubts": ["Some of these results are doubtful; see the notes after them."], "barrier_eV": 1.35, "each_run_with_its_scf_and_rpa": ["64.8 minutes on 32 vCPUs, with 42 GiB", "64.5 minutes on 32 vCPUs, with 41 GiB"], "notes_on_the_results": {"doubts": ["The region's orbitals weren't clearly set apart from the rest in both structures, so the two regions may not be alike."]}}], "warnings_in_those_runs": {"correlation_precision": "With these settings, the correlated method runs partly below double precision."}, "structures": {"about": "r²SCAN's places in the smaller cell, in Å, of the atoms near the change, at the minimum and then at the saddle, where like atoms are paired by nearness. The saddle needn't lie beside the minimum, so the arrows needn't show a single hop, and an atom's periodic image may be nearer to the guest than the place that is shown. A star marks CCSD(T)'s region.", "unit_cell_ang": [[4.356, 0.0, 0.0], [0.0, 4.356, 0.0], [0.0, 0.0, 4.356]], "supercell_ang": [[0.0, 8.713, 8.713], [8.713, 0.0, 8.713], [8.713, 8.713, 0.0]], "atoms": ["Ca* 0.00 0.00 0.00 → -0.98 -0.58 -0.64", "Si* 0.01 2.54 0.01 → 0.60 1.01 -0.30", "C* 1.15 1.71 1.15 → 1.23 1.64 1.18", "C* -1.13 1.72 -1.14 → -1.01 1.63 -1.14", "C* 1.07 3.66 -1.04 → 1.13 3.71 -1.08", "C* -1.04 3.66 1.06 → -1.06 3.69 1.10", "C* 1.36 -0.91 -1.34 → 1.22 -0.60 -1.14", "C* -1.34 -0.91 1.36 → -1.31 -0.91 1.38", "Si* -2.22 -1.82 0.08 → -2.42 -2.01 0.22", "C -1.06 -2.82 -1.07 → -1.10 -2.88 -1.07", "C -3.24 -0.66 -1.05 → -3.28 -0.69 -1.07", "Si 0.08 -1.82 -2.22 → 0.08 -1.85 -2.32", "Si -2.17 0.41 -2.17 → -2.26 0.48 -2.32", "Si -0.02 2.62 -2.37 → 0.05 2.69 -2.26", "Si 2.39 2.62 0.04 → 2.30 2.71 0.01", "Si 0.04 2.62 2.39 → 0.00 2.62 2.21", "Si -2.37 2.62 -0.02 → -2.15 2.62 0.02", "Si 0.01 4.96 0.01 → 0.02 4.79 0.01", "C -1.05 -0.66 -3.24 → -1.07 -0.67 -3.28", "Si 2.23 0.38 -2.21 → 2.28 0.46 -2.26", "C 3.30 1.50 -1.09 → 3.30 1.54 -1.08", "Si -0.05 -1.82 2.24 → -0.02 -1.80 2.24", "Si 2.24 -1.81 -0.05 → 2.21 -1.75 0.02", "Si 2.20 0.41 2.19 → 2.21 0.41 2.21", "C 1.12 1.51 -3.28 → 1.13 1.54 -3.29", "Si -2.20 0.38 2.23 → -2.20 0.39 2.24", "C 1.09 -2.82 1.09 → 1.09 -2.83 1.09"]}, "run_times": ["r²SCAN single point, in the DFT code, 2 runs (129 atoms): 11 to 12 s each on 16 vCPUs (AMD EPYC).", "HSE06 single point, in the DFT code, 2 runs (129 atoms): 52 to 55 s each on 16 vCPUs (AMD EPYC).", "RPA+ single point on r²SCAN's orbitals, in the DFT code, 2 runs (129 atoms): 1,229 to 1,368 s each on 32 vCPUs (AMD EPYC).", "RPA+ single point on HSE06's orbitals, in the DFT code, 2 runs (129 atoms): 1,500 to 1,685 s each on 32 vCPUs (AMD EPYC).", "CCSD(T) within RPA+ single point on HSE06's orbitals, in the DFT code, 2 runs (129 atoms): 3,871 to 3,890 s each on 32 vCPUs (AMD EPYC)."]}